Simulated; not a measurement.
{"formula": "BaMg2PtGe", "space_group": "I4mm", "property": "plasma frequency and Fermi velocity", "method": {"name": "r²SCAN", "program": "The DFT code and BoltzTraP2 26.3.1", "known_error": "In our tests on 28 metals, its plasma frequencies missed the measured ones by 13% in the median and were mostly too high, most of all in the magnets Fe and FeSn, at 1.7 and 2.6 times the measured."}, "notes": ["BoltzTraP2 interpolated the bands from 153 irreducible k-points. The sums over the Fermi surface are at 300 K, without spin–orbit coupling. The plasma frequency is Drude's, unscreened. All electrons are taken to have one mean free path λ, which isn't calculated. Correlations that make electrons heavier are left out."], "structure": {"cell": {"a": 4.558, "c": 11.428}, "sites": [["Ba", "2a", 0, 0, 0], ["Mg", "4b", 0, 0.5, 0.2472], ["Pt", "2a", 0, 0, 0.3833], ["Ge", "2a", 0, 0, 0.6079]], "relaxed_in": "r²SCAN", "starting_structure": "a calculated one from the Open Quantum Materials Database"}, "values": {"plasma_frequency_eV": 3.89, "rms_fermi_velocity_1e5_m_per_s": 5.41, "resistivity_times_mean_free_path_1e-16_ohm_m2": 21.6, "lowest_plasma_frequency_eV": 2.93, "highest_plasma_frequency_eV": 5.3, "resistivity_times_mean_free_path_along_best_axis_1e-16_ohm_m2": 14.9, "resistivity_times_mean_free_path_along_worst_axis_1e-16_ohm_m2": 27.7}, "ground_state": {"method": "r²SCAN", "program": "dft", "energy_above_hull_meV_per_atom": 74, "magnetic_order": "none"}, "notes_on_the_results": {"notes": ["The plasma frequency is 2.93 eV in the ab plane and 5.30 along c, with a root mean square of 3.89. On their own k-mesh, these sums have 0.47 states per eV and atom at the Fermi level.", "The resistivity times λ is 27.7 × 10⁻¹⁶ Ω m² in the ab plane and 14.9 along c, with a harmonic mean of 21.6."]}, "run_times": {"this_property": ["r²SCAN single point with band energies, 3 runs (5 atoms, 400 k-points): from 16 s (bands at 66 k-points) to 39 s (bands at 320 k-points) on 4 vCPUs (AMD EPYC), summing to 78 s.", "BoltzTraP2, band interpolation and Boltzmann transport, 2 runs (5 atoms, 4 bands): 6 s (66 irreducible k-points) and 8 s (153 irreducible k-points) on 4 vCPUs (AMD EPYC).", "Together these used 6.1 vCPU-minutes."]}}